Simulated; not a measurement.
{"formula": "ZrS2", "space_group": "P-3m1", "property": "relaxed structure and ground state", "method": {"name": "PBE", "program": "dft", "in_general": "The crystal is relaxed with density functional theory in a plane-wave PAW code, using PBE, a GGA functional, with spin. DFT starts from a learned potential's guess (PET-MAD or PET-OMat) where that lies near the starting structure, and from the starting structure too where the guess goes far. A few collinear magnetic orders are tried wherever a moment survives, and the relaxation keeps the starting symmetry unless such an order lowers it. All this is at 0 K, for perfectly ordered crystals, without zero-point energy, spin–orbit coupling, a Hubbard U or long-range dispersion forces."}, "values": {"volume_Å3_per_atom": 26.53, "density_g_per_cm3": 3.24, "formation_energy_eV_per_atom": -1.566, "band_gap_eV": 1.13, "least_direct_gap_eV": 1.68, "magnetic_order": "none"}, "structure": {"cell": {"a": 3.685, "c": 6.767}, "sites": [["Zr", "1a", 0, 0, 0], ["S", "2d", "1/3", "2/3", 0.214]], "relaxed_in": "PBE", "starting_structure": "a calculated one from the Materials Project", "before_relaxation": {"space_group": "P-3m1", "cell": {"a": 3.691, "c": 6.041}, "sites": [["Zr", "1a", 0, 0, 0], ["S", "2d", "1/3", "2/3", 0.2379]]}}, "notes_on_the_results": {"notes": ["Relaxed ZrS₂: space group P-3m1, 3 atoms in the primitive cell, 26.53 Å³ per atom, 3.24 g/cm³", "Neighbours: Zr has 6 S at 2.57 Å [ZrS₆ octahedron]. S has 3 Zr at 2.57 Å. The shortest Zr–Zr distance is 3.69 Å.", "The strongest bonds, judged by their lengths, form layers, and the shortest contact between those is S–S at 4.42 Å.", "Formation energy: −1.566 eV per atom, from hcp Zr (space group P6_3/mmc) and orthorhombic S₈ (space group Fddd).", "Magnetism: no moments survive from a start with parallel spins.", "Band gap (PBE): 1.13 eV, indirect, from Γ to L. The least direct gap is 1.68 eV, at Γ."]}, "run_times": {"this_calculation": ["PBE single point (3 atoms, 144 k-points, spin-polarised): 2 s on 4 vCPUs (Intel Xeon).", "PBE relaxation, 3 runs (3 atoms): from 2 s (144 k-points, 2 steps) to 11 s (144 k-points, 12 steps) on 4 vCPUs (Intel Xeon), summing to 23 s.", "PBE single point with band energies, 3 runs (3 atoms, 144 k-points): from 1 s (bands at 15 k-points) to 2 s (bands at 26 k-points) on 4 vCPUs, summing to 5 s.", "Together these used 2.0 vCPU-minutes."]}}